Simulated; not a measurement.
{"formula": "TiNb(PO4)3", "space_group": "R3c", "property": "Raman spectrum", "method": {"name": "harmonic modes at Γ, from force constants, Born charges and Raman tensors by perturbation theory in r²SCAN, with Placzek's formula for a powder's areas at 532 nm and 300 K, off resonance", "program": "The DFT code, with our own scripts for the modes, their symmetries and their areas", "known_error": "In our tests on 40 insulators, half of 110 measured Raman lines were met within 1.4%, and nine in ten within 7%; the line of largest area was the one that is measured strongest in 8 of 10 crystals (whose spectra we took from memory), and no efficiency was set against a measured one."}, "notes": ["Strongest means of largest area. Widths aren't calculated, and a narrow line may stand taller.", "Only a few kinds of bond are examined in naming a mode's motion, so it may also stretch others.", "Polar modes are given at their transverse frequencies, with only the Raman area that is scattered within about 15 cm⁻¹ of those. Their longitudinal and oblique waves scatter at other frequencies, and are left out of the lines, the total and the shares.", "Stability away from Γ wasn't calculated.", "The remaining notes are on the crystal's structure and ground state.", "In a wide-gap oxide of Ti, V, Nb, Ta, Mo or W, the gap in r²SCAN is typically 0 to 15% below the measured edge of absorption, by our tests."], "caution": "Some of these results are doubtful; see the notes after them.", "structure": {"cell": {"a": 8.625, "c": 22.028}, "sites": [["Ti", "6a", 0, 0, 0.0001], ["Nb", "6a", 0, 0, 0.2186], ["P", "18b", 0.0078, 0.2852, 0.1079], ["O", "18b", 0.0283, 0.2015, 0.7666], ["O", "18b", 0.0336, 0.1981, 0.0522], ["O", "18b", 0.1647, 0.4705, 0.8313], ["O", "18b", 0.1697, 0.4694, 0.1175]], "relaxed_in": "r²SCAN", "starting_structure": "a calculated one from the Materials Project"}, "values": {"lines_allowed_by_symmetry": 49, "strongest_line_cm-1": 991, "strongest_line_percent_of_area": 15, "strongest_line_efficiency_1e-9_per_cm_per_sr": 160, "total_efficiency_1e-9_per_cm_per_sr": 1100, "lines": [{"frequency_cm-1": 40, "symmetry": "E", "area_percent_of_strongest": null, "kinetic_energy_and_motion": "O 91%; turns PO₄ groups"}, {"frequency_cm-1": 114, "symmetry": "E", "area_percent_of_strongest": "<1", "kinetic_energy_and_motion": "O 88%; turns PO₄ groups"}, {"frequency_cm-1": 129, "symmetry": "A1", "area_percent_of_strongest": 25, "kinetic_energy_and_motion": "O 77%; turns PO₄ groups"}, {"frequency_cm-1": 135, "symmetry": "E", "area_percent_of_strongest": "<1", "kinetic_energy_and_motion": "O 87%; turns PO₄ groups"}, {"frequency_cm-1": 153, "symmetry": "E", "area_percent_of_strongest": 3, "kinetic_energy_and_motion": "O 61%, P 21%; shifts PO₄ groups"}, {"frequency_cm-1": 158, "symmetry": "A1", "area_percent_of_strongest": "<1", "kinetic_energy_and_motion": "O 73%, P 19%; shifts PO₄ groups"}, {"frequency_cm-1": 168, "symmetry": "A1", "area_percent_of_strongest": 2, "kinetic_energy_and_motion": "O 51%, P 21%"}, {"frequency_cm-1": 168, "symmetry": "E", "area_percent_of_strongest": "<1", "kinetic_energy_and_motion": "Nb 46%, O 28%, P 21%"}, {"frequency_cm-1": 183, "symmetry": "A1", "area_percent_of_strongest": "<1", "kinetic_energy_and_motion": "O 87%; turns PO₄ groups"}, {"frequency_cm-1": 190, "symmetry": "E", "area_percent_of_strongest": "<1", "kinetic_energy_and_motion": "O 44%, Ti 27%, P 21%"}, {"frequency_cm-1": 212, "symmetry": "E", "area_percent_of_strongest": 7, "kinetic_energy_and_motion": "O 86%; turns PO₄ groups"}, {"frequency_cm-1": 232, "symmetry": "E", "area_percent_of_strongest": 2, "kinetic_energy_and_motion": "O 86%; turns PO₄ groups"}, {"frequency_cm-1": 267, "symmetry": "E", "area_percent_of_strongest": 5, "kinetic_energy_and_motion": "O 69%, Nb 16%"}, {"frequency_cm-1": 271, "symmetry": "E", "area_percent_of_strongest": 5, "kinetic_energy_and_motion": "O 88%; turns PO₄ groups"}, {"frequency_cm-1": 280, "symmetry": "A1", "area_percent_of_strongest": 4, "kinetic_energy_and_motion": "O 67%, Nb 17%"}, {"frequency_cm-1": 285, "symmetry": "E", "area_percent_of_strongest": 38, "kinetic_energy_and_motion": "O 79%"}, {"frequency_cm-1": 308, "symmetry": "E", "area_percent_of_strongest": 8, "kinetic_energy_and_motion": "O 88%"}, {"frequency_cm-1": 308, "symmetry": "A1", "area_percent_of_strongest": 7, "kinetic_energy_and_motion": "O 70%, Ti 24%"}, {"frequency_cm-1": 316, "symmetry": "E", "area_percent_of_strongest": 20, "kinetic_energy_and_motion": "O 60%, Nb 21%, Ti 18%"}, {"frequency_cm-1": 321, "symmetry": "A1", "area_percent_of_strongest": 5, "kinetic_energy_and_motion": "O 85%"}, {"frequency_cm-1": 329, "symmetry": "E", "area_percent_of_strongest": 59, "kinetic_energy_and_motion": "Ti 48%, O 42%"}, {"frequency_cm-1": 357, "symmetry": "E", "area_percent_of_strongest": 23, "kinetic_energy_and_motion": "O 80%"}, {"frequency_cm-1": 372, "symmetry": "E", "area_percent_of_strongest": 3, "kinetic_energy_and_motion": "O 95%; bends PO₄ groups"}, {"frequency_cm-1": 411, "symmetry": "E", "area_percent_of_strongest": "<1", "kinetic_energy_and_motion": "O 95%; bends PO₄ groups"}, {"frequency_cm-1": 414, "symmetry": "A1", "area_percent_of_strongest": 45, "kinetic_energy_and_motion": "O 95%; bends PO₄ groups"}, {"frequency_cm-1": 420, "symmetry": "E", "area_percent_of_strongest": 11, "kinetic_energy_and_motion": "O 88%; bends PO₄ groups"}, {"frequency_cm-1": 436, "symmetry": "A1", "area_percent_of_strongest": 10, "kinetic_energy_and_motion": "O 98%; bends PO₄ groups"}, {"frequency_cm-1": 443, "symmetry": "E", "area_percent_of_strongest": 4, "kinetic_energy_and_motion": "O 90%; bends PO₄ groups"}, {"frequency_cm-1": 542, "symmetry": "E", "area_percent_of_strongest": 4, "kinetic_energy_and_motion": "O 55%, P 43%; bends PO₄ groups"}, {"frequency_cm-1": 561, "symmetry": "E", "area_percent_of_strongest": 12, "kinetic_energy_and_motion": "P 52%, O 46%; bends PO₄ groups"}, {"frequency_cm-1": 565, "symmetry": "A1", "area_percent_of_strongest": "<1", "kinetic_energy_and_motion": "O 46%, P 40%; bends PO₄ groups"}, {"frequency_cm-1": 583, "symmetry": "E", "area_percent_of_strongest": "<1", "kinetic_energy_and_motion": "O 53%, P 35%; bends PO₄ groups"}, {"frequency_cm-1": 601, "symmetry": "E", "area_percent_of_strongest": 4, "kinetic_energy_and_motion": "O 54%, P 34%; bends PO₄ groups"}, {"frequency_cm-1": 606, "symmetry": "A1", "area_percent_of_strongest": 11, "kinetic_energy_and_motion": "O 55%, P 31%; bends PO₄ groups"}, {"frequency_cm-1": 624, "symmetry": "A1", "area_percent_of_strongest": "<1", "kinetic_energy_and_motion": "O 58%, P 42%; bends PO₄ groups"}, {"frequency_cm-1": 630, "symmetry": "E", "area_percent_of_strongest": "<1", "kinetic_energy_and_motion": "O 60%, P 35%; bends PO₄ groups"}, {"frequency_cm-1": 657, "symmetry": "E", "area_percent_of_strongest": "<1", "kinetic_energy_and_motion": "O 63%, P 28%; bends PO₄ groups"}, {"frequency_cm-1": 921, "symmetry": "E", "area_percent_of_strongest": 21, "kinetic_energy_and_motion": "O 64%, P 35%; stretches P–O antisymmetrically"}, {"frequency_cm-1": 933, "symmetry": "E", "area_percent_of_strongest": 31, "kinetic_energy_and_motion": "O 71%, P 29%; stretches P–O antisymmetrically"}, {"frequency_cm-1": 934, "symmetry": "A1", "area_percent_of_strongest": 8, "kinetic_energy_and_motion": "O 64%, P 35%; stretches P–O antisymmetrically"}, {"frequency_cm-1": 991, "symmetry": "E", "area_percent_of_strongest": 100, "kinetic_energy_and_motion": "O 68%, P 32%; stretches P–O antisymmetrically"}, {"frequency_cm-1": 1006, "symmetry": "E", "area_percent_of_strongest": 44, "kinetic_energy_and_motion": "O 63%, P 37%; stretches P–O antisymmetrically"}, {"frequency_cm-1": 1052, "symmetry": "E", "area_percent_of_strongest": 53, "kinetic_energy_and_motion": "O 63%, P 37%; stretches P–O antisymmetrically"}, {"frequency_cm-1": 1054, "symmetry": "E", "area_percent_of_strongest": 8, "kinetic_energy_and_motion": "O 60%, P 39%; stretches P–O antisymmetrically"}, {"frequency_cm-1": 1059, "symmetry": "A1", "area_percent_of_strongest": 6, "kinetic_energy_and_motion": "O 58%, P 41%; stretches P–O antisymmetrically"}, {"frequency_cm-1": 1087, "symmetry": "E", "area_percent_of_strongest": 17, "kinetic_energy_and_motion": "O 97%; stretches P–O symmetrically"}, {"frequency_cm-1": 1095, "symmetry": "E", "area_percent_of_strongest": 3, "kinetic_energy_and_motion": "O 92%; stretches P–O"}, {"frequency_cm-1": 1117, "symmetry": "A1", "area_percent_of_strongest": 68, "kinetic_energy_and_motion": "O 100%; stretches P–O symmetrically"}, {"frequency_cm-1": 1231, "symmetry": "A1", "area_percent_of_strongest": 4, "kinetic_energy_and_motion": "O 71%, P 29%; stretches P–O antisymmetrically"}], "optical_modes_by_where_symmetry_allows_them": {"Raman and infrared": "16A1 + 33E", "neither Raman nor infrared": "17A2"}, "mean_electronic_permittivity": 3.51}, "ground_state": {"method": "r²SCAN", "program": "dft", "energy_above_hull_meV_per_atom": 0, "magnetic_order": "none"}, "notes_on_the_results": {"notes": ["Its lines under 50 cm⁻¹ aren't counted among the strongest, in the shares or in the efficiencies. They lie close to the laser's own line, and their areas go nearly as the inverse square of an unsure frequency. As calculated, and in percent of the strongest line above 50 cm⁻¹, the area is 11 at 40 cm⁻¹.", "The line at 1117 cm⁻¹ is 68% as strong as the strongest, so the calculation's error could make them change places.", "For the three strongest lines above 50 cm⁻¹, the sites with at least 15% of the kinetic energy are: O3 (52%) and P (32%) in the E line at 991 cm⁻¹; O1 (30%), O3 (30%), O4 (24%) and O2 (15%) in the A1 line at 1117 cm⁻¹; Ti (48%) and O4 (17%) in the E line at 329 cm⁻¹. An element's sites are numbered in the structure's order."]}, "run_times": {"this_property": ["r²SCAN DFPT Γ-point phonons, permittivity and Born charges with their ground state (34 atoms, 25 k-points, further k-points of its own for the field's response): 72 s on 16 vCPUs (AMD EPYC).", "r²SCAN DFPT Raman tensors and χ⁽²⁾ with their ground state (34 atoms, 2×2×2 k-mesh, further k-points of its own for the field's response): 4.0 min on 16 vCPUs (Intel Xeon).", "Together these used 84 vCPU-minutes."]}}